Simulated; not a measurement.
{"material": "amorphous B₅₇La₃₁Al₁₂ oxide", "family": "silicate glasses and oxynitrides", "design": {"base": "B", "second": "La", "second_percent": 31, "third": "Al", "third_percent": 12, "fourth": null, "fourth_percent": 0, "nitrogen": 0}, "nominal_atomic_percent": {"Al": 4.8, "B": 22.8, "La": 12.4, "O": 60.0}, "method": "One cell of this glass, which learned potentials quenched from the melt and DFT then relaxed. One cell's values scatter about the glass's. Springs kept the hot anions from pairing. So fast a quench leaves more disorder than a real glass has, and the composition may really crystallise or unmix. VASP then calculated the cells in r²SCAN+rVV10 at one k-point, without spin. A cell counts as relaxed if no force is over 0.15 eV/Å. A learned potential proposes how the ions follow a strain or a field, and directions in which it slides are pinned. That can leave one cell's modulus a fifth too high. The moduli are Voigt's averages, an upper bound. Neighbours are counted within 1.32 times the cation's usual distance to its three nearest anions, and their means are over the cations. The mean bond length averages each kind of bond's median. The formation energy is from the elements' crystals and molecules, whose runs had their own cutoff and k-meshes, with no correction. The electrons' responses are plain r²SCAN's. The spectrum is of independent electrons on a finer mesh, with the empty bands raised by HSE06's shift. Tauc's line is fitted where α is 30,000 to 200,000 per cm, and no gap is given where it ends well below the cells' lowest transitions. The index is at 633 nm, from ε∞ in a finite field, with that spectrum's dispersion.", "check_against_measurements": {"summary": "Against measurements on dense films and bulk glasses of oxides and oxynitrides, this method's mean error, and its root-mean-square error in a change, were: density 1% low and 5% (45 cases); Young's modulus 18% low and 21% (29 cases); index 1% high and 3% (34 cases); dielectric constant κ 3% low and 37% (76 cases); Tauc gap 13% low and 23% (31 cases, and 1 with no value). Over amorphous materials of all sorts, they were 1% high and 2% for 50 bond lengths, and 1% high and 13% for 53 coordination numbers. No formation energy or thermal conductivity was compared.", "properties": {"density": {"bar": "met", "least_change_taken_as_resolved": "12%"}, "Young's modulus": {"bar": "missed, with an error in a change of 21% (23% among films), against a bar of 11% and 64% for predicting no change", "least_change_taken_as_resolved": "26%"}, "refractive index": {"bar": "missed, with an error in a change of 4.1% among films, against a bar of 3.5% and 19% for predicting no change", "least_change_taken_as_resolved": "7%"}, "dielectric constant κ": {"bar": "missed, with an error in a change of 37% (45% among films), against a bar of 15% and 90% for predicting no change", "least_change_taken_as_resolved": "57%"}, "Tauc gap": {"bar": "missed, with an error in a change of 23%, against a bar of 9% and 39% for predicting no change", "least_change_taken_as_resolved": "26%"}, "mean bond length": {"bar": "missed, with an error in a change of 2.7% among films, against a bar of 2% and 22% for predicting no change", "least_change_taken_as_resolved": "4%"}, "mean coordination number": {"bar": "missed, with an error in a change of 13% (15% among films), against a bar of 10% and 69% for predicting no change", "least_change_taken_as_resolved": "17%"}}}, "known_limit": "In the comparison with measurements, five of nine films with much La or Zr had a calculated κ of 1.6 to 1.8 times the measured one, though two of LaLuO₃ had a third too little. So a rise in κ that comes from adding either may not be real.", "atoms_in_the_cell": {"Al": 5, "B": 23, "La": 12, "O": 60}, "density_g_per_cm3": 3.877, "youngs_modulus_gpa": 66.166, "mean_coordination": 4.625, "mean_bond_length_angstrom": 2.016, "formation_energy_ev_per_atom": -3.041, "bulk_modulus_gpa": 60.263, "shear_modulus_gpa": 25.12, "failures": [], "structure_from_the_learned_potential": {"cubic_cell_side_angstrom": 10.913, "positions_angstrom": {"Al": [[1.161, 7.051, 6.902], [2.781, 8.701, 4.405], [2.909, 5.147, 5.056], [9.704, 0.637, 4.991], [2.087, 0.656, 4.691]], "B": [[9.081, 3.796, 9.334], [8.091, 2.615, 5.911], [6.455, 5.514, 2.171], [5.628, 2.657, 2.415], [0.77, 6.013, 9.348], [5.321, 9.138, 8.306], [3.554, 4.971, 10.763], [4.412, 10.811, 6.514], [5.904, 9.289, 0.78], [8.624, 5.417, 7.612], [4.095, 4.513, 2.16], [9.279, 10.114, 8.998], [3.939, 3.045, 4.226], [7.972, 9.741, 1.798], [8.34, 9.161, 4.044], [3.237, 2.542, 10.34], [1.802, 4.385, 7.704], [1.271, 6.574, 3.245], [7.904, 4.449, 0.458], [1.077, 1.503, 0.266], [5.013, 7.523, 5.085], [2.156, 9.759, 6.846], [9.402, 2.858, 3.808]], "La": [[4.734, 2.945, 7.73], [8.573, 8.257, 6.828], [3.019, 10.216, 9.883], [10.819, 1.347, 8.087], [10.671, 8.281, 0.296], [6.226, 4.967, 5.351], [0.354, 4.168, 1.22], [3.703, 7.573, 1.235], [9.633, 5.802, 4.326], [6.169, 6.572, 9.362], [8.775, 1.388, 0.823], [5.133, 0.086, 3.416]], "O": [[8.328, 5.589, 6.292], [8.696, 7.9, 4.158], [1.212, 4.78, 8.893], [5.986, 7.962, 0.59], [9.044, 1.69, 6.274], [3.038, 4.946, 1.171], [5.053, 5.663, 2.351], [7.286, 5.523, 3.197], [2.995, 10.749, 6.186], [0.164, 1.743, 1.224], [8.421, 3.359, 4.717], [4.701, 9.887, 1.111], [5.486, 4.974, 7.764], [5.341, 2.73, 3.799], [9.654, 10.245, 7.664], [3.942, 3.707, 5.541], [1.012, 0.597, 10.191], [2.117, 3.099, 7.539], [0.965, 7.161, 8.64], [2.574, 10.252, 3.663], [7.389, 9.574, 3.058], [0.502, 0.673, 5.364], [8.362, 6.428, 8.462], [10.586, 7.126, 6.088], [2.036, 5.419, 6.729], [8.766, 10.089, 4.953], [1.565, 10.069, 7.958], [3.171, 1.857, 4.113], [9.235, 4.23, 8.033], [9.959, 2.95, 9.888], [2.173, 7.611, 3.196], [9.123, 0.394, 9.67], [1.387, 5.67, 4.261], [4.516, 8.475, 9.173], [5.231, 0.512, 5.709], [9.285, 9.861, 1.615], [7.912, 4.221, 9.996], [4.544, 8.681, 4.443], [9.231, 8.873, 9.537], [6.941, 2.892, 6.525], [6.226, 7.379, 5.589], [1.954, 8.722, 0.328], [3.696, 3.818, 10.031], [6.859, 5.28, 0.834], [3.957, 6.131, 10.28], [4.676, 10.304, 7.763], [3.846, 1.547, 9.7], [7.074, 10.066, 0.791], [6.562, 8.751, 8.051], [2.148, 2.45, 0.281], [0.246, 6.479, 2.357], [6.463, 1.692, 2.005], [8.801, 3.882, 1.267], [9.339, 1.528, 3.499], [4.075, 6.475, 5.125], [0.156, 6.0, 10.563], [10.371, 3.694, 3.399], [3.416, 4.194, 3.403], [4.839, 3.413, 1.6], [2.123, 8.525, 6.141]]}}, "structure_relaxed_by_dft": {"cubic_cell_side_angstrom": 10.884, "positions_angstrom": {"Al": [[1.173, 7.032, 6.905], [2.75, 8.698, 4.373], [2.902, 5.139, 5.056], [9.654, 0.615, 4.999], [2.06, 0.673, 4.647]], "B": [[9.088, 3.762, 9.324], [8.064, 2.628, 5.895], [6.448, 5.535, 2.153], [5.621, 2.659, 2.38], [0.749, 5.978, 9.336], [5.314, 9.109, 8.308], [3.532, 4.965, 10.722], [4.381, 10.765, 6.481], [5.914, 9.267, 0.781], [8.623, 5.385, 7.605], [4.082, 4.521, 2.143], [9.242, 10.134, 8.951], [3.938, 3.043, 4.208], [7.958, 9.713, 1.799], [8.298, 9.132, 4.037], [3.242, 2.528, 10.328], [1.78, 4.349, 7.688], [1.261, 6.551, 3.231], [7.882, 4.416, 0.461], [1.068, 1.481, 0.281], [4.996, 7.525, 5.058], [2.128, 9.751, 6.812], [9.373, 2.844, 3.793]], "La": [[4.763, 2.922, 7.717], [8.577, 8.244, 6.837], [3.003, 10.194, 9.864], [10.822, 1.385, 8.046], [10.639, 8.247, 0.305], [6.209, 4.97, 5.332], [0.379, 4.137, 1.225], [3.709, 7.569, 1.238], [9.614, 5.784, 4.324], [6.175, 6.549, 9.356], [8.729, 1.375, 0.807], [5.102, 0.104, 3.393]], "O": [[8.303, 5.564, 6.292], [8.71, 7.886, 4.134], [1.208, 4.746, 8.887], [6.028, 7.934, 0.628], [9.028, 1.716, 6.26], [3.008, 4.946, 1.161], [5.043, 5.67, 2.33], [7.278, 5.543, 3.181], [2.962, 10.742, 6.143], [0.161, 1.71, 1.247], [8.391, 3.371, 4.697], [4.699, 9.856, 1.105], [5.495, 4.953, 7.753], [5.34, 2.719, 3.769], [9.636, 10.25, 7.615], [3.948, 3.695, 5.53], [0.998, 0.597, 10.154], [2.046, 3.05, 7.501], [0.973, 7.133, 8.642], [2.554, 10.243, 3.621], [7.348, 9.541, 3.046], [0.487, 0.649, 5.351], [8.379, 6.39, 8.472], [10.557, 7.067, 6.113], [2.04, 5.39, 6.725], [8.68, 10.066, 4.963], [1.559, 10.053, 7.939], [3.154, 1.867, 4.079], [9.244, 4.193, 8.02], [9.986, 2.948, 9.897], [2.162, 7.589, 3.177], [9.042, 0.449, 9.598], [1.379, 5.645, 4.248], [4.548, 8.48, 9.242], [5.22, 0.501, 5.696], [9.278, 9.82, 1.638], [7.886, 4.146, 9.968], [4.517, 8.675, 4.401], [9.215, 8.894, 9.506], [6.909, 2.889, 6.508], [6.216, 7.387, 5.559], [1.947, 8.688, 0.325], [3.669, 3.81, 9.99], [6.862, 5.293, 0.813], [3.954, 6.123, 10.25], [4.601, 10.212, 7.717], [3.87, 1.537, 9.691], [7.082, 10.057, 0.777], [6.553, 8.727, 8.03], [2.16, 2.415, 0.311], [0.234, 6.45, 2.339], [6.456, 1.694, 1.961], [8.763, 3.848, 1.286], [9.283, 1.508, 3.503], [4.061, 6.472, 5.122], [0.103, 5.958, 10.537], [10.361, 3.664, 3.389], [3.424, 4.206, 3.397], [4.828, 3.421, 1.571], [2.099, 8.51, 6.113]]}}, "run_times": ["melt and quench on the learned potential PET-MAD-S 1.6 (with VASP's single points, to correct its pressure), 6 runs (100 atoms): 6,269 to 7,016 s each on 4 vCPUs (AMD EPYC).", "r²SCAN+rVV10 relaxation in VASP, 6 runs (100 atoms): 370 to 1,693 s each on 16 vCPUs (AMD EPYC).", "r²SCAN response to a field in VASP, 4 runs (100 atoms): 1,888 to 3,149 s each on 16 vCPUs (AMD EPYC).", "r²SCAN+rVV10 force constants in VASP, 4 runs (100 atoms): 728 to 1,254 s each on 16 vCPUs (AMD EPYC).", "r²SCAN+rVV10 elastic constants in VASP, 6 runs (100 atoms): 1,144 to 1,977 s each on 16 vCPUs (AMD EPYC, Intel Xeon).", "HSE06 levels in VASP, 4 runs (100 atoms): 227 to 319 s each on 16 vCPUs (AMD EPYC).", "r²SCAN optical spectrum in VASP, 4 runs (100 atoms): 625 to 1,813 s each on 16 vCPUs (AMD EPYC, Intel Xeon)."]}